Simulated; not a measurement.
{"formula": "Cr3PdN", "space_group": "P-4m2", "property": "Bader charges", "method": {"name": "r²SCAN, with Bader's analysis of the density", "program": "our DFT code", "known_error": "In our tests on over 100 crystals, our DFT code's and VASP's mean charges of an element differed by 0.01 e in the median, and by about 0.3 e at most, in perchlorates, where our DFT code's match a calculation with all the electrons."}, "notes": ["A Bader charge is not an oxidation state: in a salt it's usually smaller, and in an alloy it also counts how the atoms share the space.", "Our own script averages the atoms' charges, and gives any maximum of the density on a bond between two like atoms of a non-metal or metalloid to those atoms.", "Electrons between the atoms, as in an electride, count as an atom's unless the density has a maximum there.", "The remaining notes are on the crystal's structure and ground state.", "A non-collinear magnetic order, of which none was calculated, may be lower.", "r²SCAN can give a metal moments that are too large, or that the real one lacks, and can choose the wrong order.", "r²SCAN's large moments on Cr made several metals' volumes over 5% too large in our tests.", "r²SCAN puts the magnetic metals Cr, Fe and Co too low in energy beside many of their compounds, so this crystal's energy above the hull may be too high."], "values": {"mean_charges_e": {"Cr": 0.97, "Pd": -1.19, "N": -1.73}, "mean_basin_volumes_Å3": {"Cr": 10.7, "Pd": 20.8, "N": 9.7}}, "structure": {"cell": {"a": 3.943, "c": 4.037}, "sites": [["Cr", "1a", 0, 0, 0], ["Cr", "2g", 0, 0.5, 0.4733], ["Pd", "1b", 0.5, 0.5, 0], ["N", "1d", 0, 0, 0.5]], "relaxed_in": "r²SCAN", "starting_structure": "a calculated one from the Materials Project"}, "ground_state": {"method": "r²SCAN", "program": "our DFT code", "energy_above_hull_meV_per_atom": 24, "magnetic_order": "antiferromagnetic"}, "notes_on_the_results": {"notes": ["The remaining notes are on the crystal's structure and ground state.", "The crystal's relaxation began in space group Pm-3m with 5 atoms in the primitive cell, and didn't keep that symmetry."]}, "run_times": {"this_property": ["Our DFT code, r²SCAN single point with Bader charges (10 atoms, 1,024 k-points, spin-polarised): 27 s on 16 vCPUs (AMD EPYC)."]}}